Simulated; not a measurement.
{"material": "amorphous Sb₅₉Sn₆Se₃₅", "family": "selector and phase-change alloys", "design": {"base": "Sb", "second": "Sn", "second_percent": 6, "third": "Se", "third_percent": 35, "fourth": null, "fourth_percent": 0}, "nominal_atomic_percent": {"Sb": 59.0, "Se": 35.0, "Sn": 6.0}, "method": "One cell of this glass, which learned potentials quenched from the melt and DFT then relaxed. One cell's values scatter about the glass's. The melts were cooled under a load, which was chosen to bring six trial glasses near their measured densities. So fast a quench leaves more disorder than a real glass has, and the composition may really crystallise or unmix. VASP then calculated the cells in r²SCAN+rVV10 at one k-point, without spin. A learned potential proposes how the ions follow a strain or a field, and directions in which it slides are pinned. That can leave one cell's modulus a fifth too high. The moduli are Voigt's averages, an upper bound. Neighbours are counted within 0.4 Å of the sum of their covalent radii but not across four-membered rings, and their means are over the atoms. The mean bond length averages each kind of bond's median. The formation energy is from the elements' crystals and molecules, with no correction. The electrons' responses are plain r²SCAN's. The spectrum is of independent electrons on a finer mesh, with the empty bands raised by HSE06's shift. Tauc's line is fitted where α is 100,000 to 400,000 per cm. The index is at 1550 nm, from that spectrum alone. The index leaves out the defects' absorption, below the Tauc gap or under 0.25 eV in r²SCAN. A nearly gapless cell's index can be a fifth from the others'.", "check_against_measurements": {"summary": "Against measurements on chalcogenide films and glasses, this method's mean error, and its root-mean-square error in a change, were: density 3% low and 4% (32 cases, and 1 with no value); Young's modulus 14% low and 20% (32 cases); index 7% high and 11% (18 cases); dielectric constant κ 4% high and 24% (8 cases, and 2 with no value); Tauc gap 22% low and 29% (27 cases). Over amorphous materials of all sorts, they were 1% high and 2% for 50 bond lengths, and 1% high and 13% for 53 coordination numbers. Between like materials the Tauc gap did no better than predicting no change. There were too few cases to judge dielectric constant κ. No formation energy or thermal conductivity was compared.", "properties": {"density": {"bar": "met", "least_change_taken_as_resolved": "10%"}, "Young's modulus": {"bar": "missed, with an error in a change of 20%, against a bar of 13% and 44% for predicting no change", "least_change_taken_as_resolved": "22%"}, "refractive index": {"bar": "missed, with an error in a change of 11%, against a bar of 3.5% and 22% for predicting no change", "least_change_taken_as_resolved": "13%"}, "mean bond length": {"bar": "missed, with an error in a change of 2.7% among films, against a bar of 2% and 22% for predicting no change", "least_change_taken_as_resolved": "4%"}, "mean coordination number": {"bar": "missed, with an error in a change of 13% (15% among films), against a bar of 10% and 69% for predicting no change", "least_change_taken_as_resolved": "17%"}}, "failed": {"Tauc gap, between like materials": "an error in a change of 29%, against a bar of 9% and 24% for predicting no change"}}, "atoms_in_the_cell": {"Sb": 58, "Se": 34, "Sn": 6}, "density_g_per_cm3": 5.72, "youngs_modulus_gpa": 23.469, "mean_coordination": 2.918, "mean_bond_length_angstrom": 2.78, "formation_energy_ev_per_atom": -0.063, "refractive_index": 5.0, "tauc_gap_ev": 0.514, "bulk_modulus_gpa": 19.609, "shear_modulus_gpa": 9.023, "electronic_dielectric_constant": 21.842, "hse06_gap_between_levels_at_gamma_ev": 0.752, "failures": [], "structure_from_the_learned_potential": {"cubic_cell_side_angstrom": 14.307, "positions_angstrom": {"Sb": [[12.033, 11.732, 1.505], [9.007, 12.299, 8.585], [8.566, 9.122, 10.675], [9.846, 8.419, 3.733], [1.496, 0.272, 11.192], [5.121, 2.43, 12.076], [12.465, 7.416, 3.769], [12.047, 5.529, 11.428], [11.035, 5.592, 6.232], [7.494, 7.44, 5.776], [5.565, 13.538, 0.75], [5.847, 7.5, 12.616], [11.444, 7.844, 8.053], [2.704, 11.909, 3.946], [13.804, 13.821, 5.121], [8.537, 0.192, 12.695], [5.817, 9.49, 2.118], [11.688, 13.236, 13.384], [9.116, 9.483, 7.34], [13.338, 2.02, 1.185], [4.831, 13.606, 9.461], [11.51, 2.326, 13.259], [4.651, 3.781, 6.84], [8.792, 12.156, 3.909], [12.81, 11.72, 10.155], [4.033, 9.367, 4.379], [2.702, 0.765, 13.744], [9.896, 1.631, 1.798], [1.698, 8.951, 8.468], [0.373, 6.135, 12.651], [2.122, 11.092, 1.229], [0.743, 13.576, 0.888], [3.851, 5.857, 5.054], [12.973, 4.743, 2.3], [10.156, 1.008, 6.127], [2.884, 12.045, 11.067], [10.754, 10.603, 5.317], [1.024, 8.947, 12.616], [6.543, 5.119, 3.751], [8.519, 5.348, 7.536], [7.402, 3.301, 5.872], [0.162, 2.441, 7.786], [9.466, 10.404, 1.643], [11.206, 13.812, 3.331], [10.573, 3.792, 3.641], [3.599, 5.983, 10.07], [1.209, 3.239, 13.989], [13.655, 8.934, 10.227], [13.579, 8.485, 6.209], [0.731, 5.969, 6.499], [1.491, 11.802, 8.549], [5.722, 2.921, 1.936], [0.547, 3.954, 4.353], [4.636, 10.939, 14.18], [13.023, 4.918, 8.292], [12.66, 0.893, 9.431], [10.422, 2.566, 8.637], [14.061, 9.343, 2.284]], "Se": [[6.673, 11.473, 9.522], [10.585, 11.654, 11.614], [4.058, 5.301, 12.512], [13.238, 8.364, 14.307], [6.32, 10.534, 5.475], [5.276, 13.184, 3.383], [10.778, 7.969, 11.721], [5.251, 7.104, 1.29], [8.048, 13.691, 6.572], [3.293, 8.558, 10.642], [6.402, 3.647, 10.129], [11.054, 4.904, 13.805], [6.95, 7.213, 10.114], [7.737, 9.582, 13.108], [3.681, 1.472, 6.085], [13.362, 2.78, 11.468], [1.152, 5.247, 10.271], [2.609, 4.275, 1.656], [5.183, 6.913, 7.047], [8.912, 0.762, 9.83], [11.854, 13.518, 7.137], [0.136, 11.296, 4.769], [7.58, 5.786, 13.515], [7.627, 1.402, 3.034], [8.134, 13.013, 0.551], [7.843, 2.558, 13.506], [13.052, 2.404, 5.582], [14.04, 12.394, 12.464], [1.678, 7.753, 3.225], [3.58, 12.495, 7.124], [8.907, 5.326, 2.388], [1.464, 0.683, 3.074], [3.386, 1.807, 10.022], [5.973, 14.113, 11.977]], "Sn": [[2.549, 6.846, 0.804], [4.045, 1.208, 3.57], [6.742, 1.447, 8.352], [4.959, 10.109, 7.703], [8.688, 4.327, 11.495], [9.56, 7.619, 14.13]]}}, "structure_relaxed_by_dft": {"cubic_cell_side_angstrom": 14.48, "positions_angstrom": {"Sb": [[12.361, 12.073, 1.67], [8.978, 12.698, 8.585], [8.692, 9.502, 11.045], [10.144, 8.646, 3.793], [1.655, 0.525, 11.294], [5.44, 2.515, 12.138], [12.737, 7.473, 3.772], [12.083, 5.537, 11.546], [11.067, 5.506, 6.138], [7.536, 7.716, 5.908], [5.649, 13.681, 0.793], [5.86, 7.587, 12.868], [11.646, 7.707, 7.951], [2.879, 12.048, 3.929], [1.41, 13.438, 6.95], [8.475, 0.15, 12.806], [5.966, 9.591, 2.12], [11.913, 13.49, 13.651], [9.288, 9.432, 7.554], [13.476, 2.033, 1.142], [4.954, 13.803, 9.429], [11.589, 2.404, 13.432], [4.568, 3.9, 6.923], [8.861, 12.178, 3.817], [12.777, 11.75, 10.393], [4.123, 9.443, 4.323], [2.912, 0.969, 13.848], [9.974, 1.38, 1.681], [1.568, 8.976, 8.78], [0.271, 6.215, 12.722], [2.124, 11.29, 1.224], [1.003, 13.929, 0.846], [3.705, 6.152, 5.351], [12.996, 4.719, 2.29], [10.752, 1.299, 6.274], [3.022, 12.457, 11.176], [10.789, 10.812, 5.521], [0.879, 9.037, 12.804], [6.633, 5.201, 3.493], [8.521, 5.354, 7.451], [7.198, 3.466, 5.758], [0.067, 2.388, 7.96], [9.949, 10.503, 1.597], [11.15, 13.959, 3.494], [10.662, 3.55, 3.531], [3.58, 5.988, 10.279], [1.231, 3.306, 14.196], [13.608, 8.899, 10.487], [13.943, 8.371, 6.233], [0.859, 5.742, 6.485], [1.068, 11.755, 9.259], [5.968, 2.836, 1.748], [0.474, 3.835, 4.313], [4.688, 11.063, 14.464], [12.797, 4.7, 8.378], [12.652, 0.789, 9.543], [10.656, 2.749, 8.856], [14.303, 9.466, 2.384]], "Se": [[6.584, 11.54, 9.505], [10.454, 12.077, 12.047], [4.032, 5.241, 12.696], [13.356, 8.603, 0.115], [6.279, 10.451, 5.671], [5.438, 13.392, 3.409], [10.779, 8.141, 11.952], [5.275, 7.249, 1.125], [8.072, 13.87, 6.468], [3.303, 8.611, 10.815], [6.631, 3.628, 10.079], [11.194, 5.004, 13.985], [7.146, 7.568, 10.176], [7.62, 9.608, 13.474], [3.42, 1.777, 5.889], [13.374, 3.037, 11.597], [1.059, 5.48, 10.295], [2.58, 4.323, 1.724], [5.262, 7.059, 7.305], [8.757, 0.544, 9.787], [11.824, 13.719, 7.47], [0.548, 11.576, 5.373], [7.661, 5.795, 13.436], [7.735, 1.34, 3.006], [8.146, 13.076, 0.489], [7.851, 2.534, 13.635], [13.449, 1.892, 5.63], [14.066, 12.449, 12.566], [1.773, 7.843, 3.057], [3.98, 12.852, 6.945], [9.057, 5.344, 2.499], [1.626, 0.616, 3.104], [3.51, 1.84, 9.986], [5.962, 14.249, 12.069]], "Sn": [[2.527, 6.851, 0.645], [4.151, 1.28, 3.476], [6.831, 1.316, 8.079], [4.741, 10.254, 7.86], [8.642, 5.334, 10.873], [9.555, 7.613, 14.332]]}}, "run_times": ["melt and quench on a learned NEP in LAMMPS, and an anneal on PET-MAD-S 1.6, 6 runs (98 to 102 atoms): 827 to 1,323 s each on 4 vCPUs (AMD EPYC, Intel Xeon).", "r²SCAN+rVV10 relaxation in VASP, 6 runs (98 to 102 atoms): 486 to 1,759 s each on 16 vCPUs (AMD EPYC, Intel Xeon).", "r²SCAN response to a field in VASP (98 atoms): 3,533 s on 16 vCPUs (AMD EPYC).", "r²SCAN+rVV10 force constants in VASP (98 atoms): 652 s on 16 vCPUs (AMD EPYC).", "r²SCAN+rVV10 elastic constants in VASP, 6 runs (98 to 102 atoms): 691 to 1,404 s each on 16 vCPUs (AMD EPYC, Intel Xeon).", "HSE06 levels in VASP, 4 runs (98 to 102 atoms): 233 to 308 s each on 16 vCPUs (AMD EPYC).", "r²SCAN optical spectrum in VASP, 4 runs (98 to 102 atoms): 434 to 625 s each on 16 vCPUs (AMD EPYC).", "r²SCAN response to a field in VASP, with no result, 3 runs: 92 to 13,082 s each on 16 vCPUs (AMD EPYC)."]}